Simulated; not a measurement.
{"formula": "UCoP2", "space_group": "P4/nmm", "property": "Bader charges", "method": {"name": "r²SCAN, with Bader's analysis of the density", "program": "our DFT code", "known_error": "In our tests on over 100 crystals, our DFT code's and VASP's mean charges of an element differed by 0.01 e in the median, and by about 0.3 e at most, in perchlorates, where our DFT code's match a calculation with all the electrons."}, "notes": ["Sites are numbered by element in the order of the structure's list, and are given only where an element's atoms differ by 0.05 e or more.", "A Bader charge is not an oxidation state: in a salt it's usually smaller, and in an alloy it also counts how the atoms share the space.", "Our own script averages the atoms' charges, and gives any maximum of the density on a bond between two like atoms of a non-metal or metalloid to those atoms.", "Electrons between the atoms, as in an electride, count as an atom's unless the density has a maximum there.", "The values leave out spin–orbit coupling.", "The remaining notes are on the crystal's structure and ground state.", "r²SCAN puts the magnetic metals Cr, Fe and Co too low in energy beside many of their compounds, so one that has been made can seem unstable, most of all where that element is among its competing phases.", "A partly filled 5f shell has several states in r²SCAN, and a calculation can end in one that is up to 0.1 eV per atom above the lowest, with another gap and another ranking of the magnetic orders. In our tests, r²SCAN's volumes for metals with moments on uranium ran from 4% too small to 7% too large.", "DFT can miss strong correlation in the 5f bands of uranium, so the real states at the Fermi level may be quite different.", "r²SCAN can give a metal moments that are too large, or that the real one lacks, and can choose the wrong order."], "caution": "The crystal's structure or ground state is in some doubt; see the notes after the results.", "values": {"mean_charges_e": {"U": 1.58, "Co": 0.04, "P": -0.81}, "charges_of_unlike_sites_e": {"P1": -0.65, "P2": -0.96}, "mean_basin_volumes_Å3": {"U": 19.3, "Co": 10.5, "P": 17.3}}, "structure": {"origin_choice": 2, "cell": {"a": 3.642, "c": 9.704}, "sites": [["U", "2c", 0.25, 0.25, 0.2667], ["Co", "2a", 0.75, 0.25, 0], ["P", "2b", 0.75, 0.25, 0.5], ["P", "2c", 0.25, 0.25, 0.8696]], "relaxed_in": "r²SCAN", "starting_structure": "a calculated one from the Materials Project"}, "ground_state": {"method": "r²SCAN", "program": "our DFT code", "energy_above_hull_meV_per_atom": 75, "magnetic_order": "ferromagnetic"}, "notes_on_the_results": {"notes": ["The remaining notes are on the crystal's structure and ground state.", "Another structure of this formula, one built by analogy with a form of UNiP₂, in space group Pmm2, lies 20 meV per atom below the crystal.", "The ground state's moments on uranium are the spins alone, without the orbital moments that spin–orbit coupling brings. The real moments on uranium, and their order, may be quite different, and in many such metals they vanish."]}, "run_times": {"this_property": ["Our DFT code, r²SCAN single point with Bader charges (8 atoms, 784 k-points, spin-polarised): 1.8 min on 4 vCPUs (AMD EPYC)."]}}